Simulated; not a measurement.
{"formula": "Sb2TeSe2", "space_group": "R3m", "property": "point defect", "of": {"defect": "interstitial Se"}, "method": {"name": "HSE06 supercell at one k-point, with the atoms held where r²SCAN+rVV10 left them after a search in PBEsol, and corrected for its size", "program": "VASP 6.6.1, with our DFT code for the band gap and the permittivities, and pydefect 0.10.1 for the correction", "known_error": "This sort of defect wasn't checked systematically, but donors' levels deeper than 0.1 eV were 0.3 eV from measured ones on average, and anion vacancies' 0.5 eV."}, "notes": ["Charges from +2 to −2 were calculated, in a supercell of 50 atoms whose images lie 10.9 Å apart. There, at one mean-value k-point, away from Γ, VASP relaxed 17 defect structures with PBEsol, and then, with r²SCAN+rVV10, the best at each charge that the defect held. A relaxation stops, often at its first step in the second functional, once it is predicted to gain under 4 meV more in the first or 8 meV in the second, and that gain is counted. One that runs out of steps may have up to 50 meV left. The size correction (after Kumagai and Oba) uses a static permittivity of 21 to 189 by axis.", "Only its likeliest places were calculated, so a lower one may have been missed. Only the nearest neighbours are listed, so longer bonds may be left out.", "The remaining notes are on the crystal's structure and ground state.", "The ground state's two gaps alone don't show whether spin–orbit coupling has inverted the bands.", "Without spin–orbit coupling, a narrow gap in r²SCAN+rVV10 of a compound of Sb, Te, Hg or Tl can be too wide as well as too narrow.", "With spin–orbit coupling a gap in r²SCAN+rVV10 is usually too narrow, unless the bands are inverted, so it needn't be nearer the real one than the gap without."], "caution": "The crystal's structure or ground state is in some doubt; see the notes after the results.", "structure": {"cell": {"a": 4.116, "c": 29.679}, "sites": [["Sb", "3a", 0, 0, 0], ["Sb", "3a", 0, 0, 0.2097], ["Te", "3a", 0, 0, 0.3928], ["Se", "3a", 0, 0, 0.6041], ["Se", "3a", 0, 0, 0.8258]], "relaxed_in": "r²SCAN+rVV10", "starting_structure": "a calculated one from the Materials Project"}, "values": {"host_band_gap_eV": 0.64, "stable_charges": [0], "transition_levels": []}, "ground_state": {"method": "r²SCAN+rVV10", "program": "our DFT code", "energy_above_hull_meV_per_atom": 9, "magnetic_order": "none"}, "notes_on_the_results": {"notes": ["VASP then ran HSE06 on two of the defect's structures and on the perfect cell, with the atoms held. Those are the states that were stable in r²SCAN or might become so, and the hybrid hasn't tested any other charge. The valence-band top is the perfect cell's highest level, moved by r²SCAN's step from its k-point to the true top, and the gap of 0.6 eV is HSE06's by our DFT code. These values leave out spin–orbit coupling, which narrows the ground state's gap by 0.33 eV.", "The defect is neutral at every Fermi level, with no level found in the gap. No positive state was found to be stable in the gap (though the crossing (+2/0) lies only 0.05 eV inside the valence band). No negative state was found to be stable in the gap.", "Counting from the valence-band top, the study from r²SCAN+rVV10's energies, in the same gap, has no level in the gap.", "At a charge of 0, it has 1 Se at 2.34 Å and 1 Sb at 2.62 Å, and one Se atom has moved 1.0 Å away from it.", "The remaining notes are on the crystal's structure and ground state.", "Learned potentials relaxed some other structures of this formula and put them higher, and DFT didn't calculate them, so one may still be lower."]}, "run_times": {"this_property": ["Our DFT code, r²SCAN single point, 2 runs (5 atoms): 7 s (100 k-points) and 10 s (338 k-points) on 4 vCPUs (AMD EPYC).", "Our DFT code, r²SCAN single point with band energies, 4 runs (5 atoms): from 7 s (144 k-points, bands at 4 k-points) to 17 s (200 k-points, bands at 104 k-points) on 4 vCPUs (AMD EPYC), summing to 45 s.", "Our DFT code, HSE06 single point with band energies (5 atoms, 121 k-points, bands at 8 k-points): 1.9 min on 16 vCPUs (AMD EPYC).", "Our DFT code, r²SCAN DFPT Γ-point phonons, permittivity and Born charges with their ground state (5 atoms, 338 k-points, 3,267-point k-mesh for the density and further k-points of its own for the field's response): 74 s on 16 vCPUs (AMD EPYC).", "pydefect, finite-size charge corrections, 16 runs: 2 to 5 s each on 4 vCPUs, summing to 55 s.", "Its runs, timed or not, include those on the perfect crystal, and the semilocal search for the defect's structures."]}}